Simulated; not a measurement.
{"formula": "HfPt2Zn", "space_group": "Pmmn", "property": "Bader charges", "method": {"name": "r²SCAN, with Bader's analysis of the density", "program": "our DFT code", "known_error": "In our tests on over 100 crystals, our DFT code's and VASP's mean charges of an element differed by 0.01 e in the median, and by about 0.3 e at most, in perchlorates, where our DFT code's match a calculation with all the electrons."}, "notes": ["A Bader charge is not an oxidation state: in a salt it's usually smaller, and in an alloy it also counts how the atoms share the space.", "Our own script averages the atoms' charges, and gives any maximum of the density on a bond between two like atoms of a non-metal or metalloid to those atoms.", "Electrons between the atoms, as in an electride, count as an atom's unless the density has a maximum there.", "The values leave out spin–orbit coupling."], "values": {"mean_charges_e": {"Hf": 1.9, "Pt": -1.13, "Zn": 0.36}, "mean_basin_volumes_Å3": {"Hf": 12.0, "Pt": 20.1, "Zn": 11.7}}, "structure": {"origin_choice": 2, "cell": {"a": 4.668, "b": 5.672, "c": 4.822}, "sites": [["Hf", "2a", 0.25, 0.25, 0.1706], ["Pt", "4e", 0.25, 0.5004, 0.6859], ["Zn", "2b", 0.25, 0.75, 0.2013]], "relaxed_in": "r²SCAN", "starting_structure": "a calculated one from the Open Quantum Materials Database"}, "ground_state": {"method": "r²SCAN", "program": "our DFT code", "energy_above_hull_meV_per_atom": 0, "magnetic_order": "none"}, "run_times": {"this_property": ["Our DFT code, r²SCAN single point with Bader charges (8 atoms, 720 k-points): 37 s on 4 vCPUs (AMD EPYC)."]}}